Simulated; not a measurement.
{"formula": "GdZrSb", "space_group": "I4/mmm", "property": "electric field gradients and quadrupole couplings", "method": {"name": "r²SCAN+rVV10", "program": "dft", "known_error": "In our tests on 74 crystals, none a known magnet or with a U, 83 quadrupole couplings lay typically 10% from the measured ones, but small ones can be far off, and in four salts with nearly degenerate d orbitals Fe's Mössbauer splittings were mostly 1.6 to 3 times too large."}, "notes": ["The gradients are for atoms at rest. Vzz is the tensor's principal value of largest size. A coupling is the size of eQVzz/h, for the isotope's tabulated quadrupole moment Q (Stone, IAEA, INDC(NDS)-0833, 2021).", "Spin–orbit coupling is left out, which can move the gradients at and beside Gd and Sb. In our tests it moved some heavy elements' by next to nothing, and Bi's in Bi₂Se₃ by over half.", "The gradient at Gd is less sure than the known error says: in our tests on three metals, Gd's was 0.4 to 1.6 times the measured one.", "The gradients are those of the magnetic state, whose order, uneven filling of the orbitals or slight distortion can give a site a gradient or an asymmetry that the structure's symmetry forbids. Where it makes a site's atoms differ, the largest is given. An NQR line leaves out the hyperfine field of that order, which would split it."], "caution": "Some of these results are doubtful; see the notes after them.", "structure": {"cell": {"a": 4.267, "c": 16.85}, "sites": [["Gd", "4e", 0, 0, 0.1787], ["Zr", "4c", 0, 0.5, 0], ["Sb", "4e", 0, 0, 0.3709]], "relaxed_in": "r²SCAN+rVV10", "starting_structure": "a calculated one from the Materials Project"}, "values": {"sites": {"Gd": {"Vzz_1e21_V_per_m2": -7.35, "asymmetry": 0.0, "isotope": "155Gd", "quadrupole_coupling_size_MHz": 226, "highest_NQR_line_MHz": 113}, "Zr": {"Vzz_1e21_V_per_m2": 0.13, "asymmetry": 0.8, "isotope": "91Zr", "quadrupole_coupling_size_MHz": 0.56, "highest_NQR_line_MHz": 0.153}, "Sb": {"Vzz_1e21_V_per_m2": 2.24, "asymmetry": 0.0, "Vzz_axis": "along c (towards a neighbouring Gd)", "isotope": "121Sb", "quadrupole_coupling_size_MHz": 29.4, "highest_NQR_line_MHz": 8.81}}}, "ground_state": {"method": "r²SCAN+rVV10", "program": "dft", "energy_above_hull_meV_per_atom": 0, "magnetic_order": "ferromagnetic", "kind_of_order_is_decided_in_this_method": false}, "notes_on_the_results": {"notes": ["By Löwdin's projections, Sb's p orbital along the axis of Vzz holds 1.27 electrons, and the two across it 1.26 each on average. These counts move charge from anions to cations, so they compare only between sites with like neighbours, and to about 0.03 electron. In our tests an imbalance of under 0.2 electron followed the gradient poorly.", "At Gd and Zr, a coarser mesh of k-points may change the gradient by up to a quarter, or by 0.04 × 10²¹ V/m² where it is small.", "Where the asymmetry is near 1, Vzz's sign and axis say little.", "The remaining notes are on the crystal's structure and ground state.", "The magnetic order is undecided, since the lowest states are too close to rank with confidence.", "r²SCAN+rVV10 can choose the wrong magnetic order in a metal."]}, "run_times": {"this_property": ["r²SCAN+rVV10 single point with electric field gradients, 2 runs (6 atoms, spin-polarised): 23 s (1,600 k-points) and 50 s (2,700 k-points) on 16 vCPUs (AMD EPYC).", "r²SCAN+rVV10 single point (6 atoms, 576 k-points, spin-polarised): 67 s on 4 vCPUs (AMD EPYC).", "Together these used 24 vCPU-minutes."]}}